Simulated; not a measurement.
{"formula": "Ca4CrN4", "space_group": "Pnma", "property": "effective masses", "method": {"name": "r²SCAN without spin–orbit coupling or phonons, as the bare bands' conductivity masses, averaged over each edge's carriers at 300 K", "program": "The DFT code and BoltzTraP2 26.3.1"}, "notes": ["A carrier's mass is the harmonic mean over directions.", "The distance to the next band is the least at one k-point, among the states within 0.1 eV of the edge.", "The remaining notes are on the crystal's structure and ground state.", "The gap in r²SCAN is typically 20 to 30% too narrow, by our tests."], "caution": "Some of these results are doubtful; see the notes after them.", "structure": {"cell": {"a": 11.094, "b": 4.902, "c": 10.912}, "sites": [["Ca", "4c", 0.0582, 0.25, 0.1122], ["Ca", "4c", 0.2266, 0.25, 0.4758], ["Ca", "4c", 0.3716, 0.25, 0.159], ["Ca", "4c", 0.4076, 0.25, 0.815], ["Cr", "4c", 0.1321, 0.25, 0.8516], ["N", "4c", 0.076, 0.25, 0.33], ["N", "4c", 0.1664, 0.25, 0.6986], ["N", "4c", 0.2375, 0.25, 0.9701], ["N", "4c", 0.4861, 0.25, 0.6059]], "relaxed_in": "r²SCAN", "starting_structure": "a calculated one from the Materials Project"}, "values": {"electron_mass_mₑ": 6.4, "electron_masses_by_direction_mₑ": {"along c": 4.2, "along a": 7.5, "along b": 10}, "electron_density_of_states_mass_mₑ": 7.9, "effective_density_of_conduction_states_at_300_K_per_cm3": 5.5e+20, "conduction_bottom_at": "Γ", "distance_to_the_next_conduction_band_eV": 0.0, "hole_mass_mₑ": 2.1, "hole_masses_by_direction_mₑ": {"along b": 0.86, "along c": 5.7, "along a": 14}, "hole_density_of_states_mass_mₑ": 3.0, "effective_density_of_valence_states_at_300_K_per_cm3": 1.3e+20, "valence_top_at": "Γ", "distance_to_the_next_valence_band_eV": 0.0}, "ground_state": {"method": "r²SCAN", "program": "dft", "energy_above_hull_meV_per_atom": 48, "magnetic_order": "none"}, "notes_on_the_results": {"notes": ["The gap of these bands, 1.43 eV, is well under HSE06's with spin–orbit coupling, 2.41, but HSE06 can overstate the gaps of such compounds, so either may be the nearer."], "on_the_method": {"known_error": "We have no test on bands as narrow as its electrons', whose masses depend strongly on the functional, and whose real carriers often hop as small polarons."}}, "run_times": {"this_property": ["r²SCAN single point with band energies, 6 runs (36 atoms, 16 k-points): from 16 s (bands at 24 k-points) to 74 s (bands at 320 k-points) on 16 vCPUs (AMD EPYC), summing to 5.2 min.", "BoltzTraP2, band interpolation and Boltzmann transport (36 atoms, 20 bands, 460 irreducible k-points): 12 s on 4 vCPUs (AMD EPYC).", "Together these used 84 vCPU-minutes."]}}